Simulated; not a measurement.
{"formula": "Mg6Ir3Zn", "space_group": "C2/m", "property": "Mössbauer parameters", "of": {"nucleus": "193Ir"}, "method": {"name": "r²SCAN", "program": "dft", "known_error": "These runs use's own PAW data, which differ from the ground state's."}, "notes": ["Spin–orbit coupling is left out, which can move the gradients at and beside Ir. In our tests it moved some heavy elements' by next to nothing, and Bi's in Bi₂Se₃ by over half."], "structure": {"cell": {"a": 10.099, "b": 4.461, "c": 8.659, "beta": 116.18}, "sites": [["Mg", "4i", 0.0447, 0, 0.7184], ["Mg", "4i", 0.2904, 0, 0.6165], ["Mg", "4i", 0.3512, 0, 0.004], ["Ir", "2a", 0, 0, 0], ["Ir", "4i", 0.2518, 0, 0.2497], ["Zn", "2d", 0, 0.5, 0.5]], "relaxed_in": "r²SCAN", "starting_structure": "a calculated one from the Alexandria database"}, "values": {"sites": {"Ir1": {"isomer_shift_mm_per_s": 1.77, "quadrupole_splitting_mm_per_s": -3.68, "Vzz_1e21_V_per_m2": -23.8, "asymmetry": 0.07, "Vzz_axis": "towards a neighbouring Ir"}, "Ir2": {"isomer_shift_mm_per_s": 1.05, "quadrupole_splitting_mm_per_s": -2.38, "Vzz_1e21_V_per_m2": -14.7, "asymmetry": 0.57, "Vzz_axis": "along its bonds to Ir and Zn"}}, "mean_isomer_shift_mm_per_s": 1.29}, "ground_state": {"method": "r²SCAN", "program": "dft", "energy_above_hull_meV_per_atom": 84, "magnetic_order": "none"}, "notes_on_the_results": {"notes": ["The parameters are for atoms at rest. Velocities are for the γ ray of 73 keV. The splitting has the sign of eQVzz, for the ground level's tabulated quadrupole moment Q of +751 mb (Stone, IAEA, INDC(NDS)-0833, 2021). A site's number counts its element's sites in the structure's order.", "By Löwdin's projections in the DFT code, Ir1's d orbitals hold 8.48 electrons, and dxy + dx²−y² − (dxz + dyz)/2 − dz² is +0.45, with z along the axis of Vzz; Ir2's d orbitals hold 8.59 electrons, and dxy + dx²−y² − (dxz + dyz)/2 − dz² is +0.31, with z along the axis of Vzz. These counts move charge from anions to cations, so they compare only between sites with like neighbours, and to about 0.03 electron. A positive imbalance makes Vzz more positive, but uneven p orbitals, which aren't counted, often outweigh it.", "The isomer shift is against Ir metal, from the density at the nucleus by a straight line that is fitted to the measured shifts of 7 sites. So few sites make the known error itself unsure, and five of them are complex ions, which we calculated in salts of our own choice."]}, "run_times": {"this_property": ["r²SCAN single point with electric field gradients (10 atoms, 2,268 k-points): 93 s on 16 vCPUs (Intel Xeon).", "r²SCAN single point with electric field gradients on a coarser k-mesh as a check (10 atoms, 1,152 k-points): 56 s on 4 vCPUs (Intel Xeon).", "r²SCAN single point (10 atoms, 480 k-points): 16 s on 16 vCPUs (Intel Xeon).", "Together these used 33 vCPU-minutes."]}}